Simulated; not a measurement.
{"step": "Ti(CH3)* + H* → Ti* + CH4*", "face": "C54-TiSi₂(111)", "about": "Part of a network of reactions for the thermal atomic layer deposition of TiSi2 on itself. The slab was cut from the crystal at rev-vdW-DF2's lattice (a = 4.805, b = 8.267, c = 8.541 Å), and is 6.9 Å thick, with its lowest 42% of atoms held and Si outermost. In rev-vdW-DF2 it had the lowest surface energy of 26 endings of 9 low-index faces that aren't polar, each in its smallest cell, at chemical potentials midway between those of the film's equilibria with its two neighbouring solids. In rev-vdW-DF2's tests of this slab with Cl, CO and an adatom, a finer k-mesh than the energies' moved an energy of adsorption by up to 0.01 eV (1.1%), a wider cell (where the site was the same) by 0.006 eV (0.5%), and more held layers by 0.04 eV (3.5%), where the percentages are of those energies' mean size. The film is taken to be this form of the crystal, though it may grow in another, or be amorphous.", "method": "Plane-wave PAW DFT in our DFT code. rev-vdW-DF2 made the structures and vibrations, from starts that learned potentials proposed, and r²SCAN+rVV10, optB88-vdW and RPBE are single points on those structures. optB88-vdW is close kin to rev-vdW-DF2, so their agreement shows little, and RPBE has no dispersion, so it binds large fragments too weakly. A star marks what is adsorbed. Each fragment is alone in its cell on a clean face, where a film that grows is crowded and rough. Energies are electronic, with no zero-point energy unless they say so. The slab is Ti24Si48, with its lowest 30 atoms held, in a cell of 1.36 nm² by 25 Å, with a dipole correction. Its k-mesh is 2×2 shifted for structures and 3×3 for energies, which are extrapolated from a Gaussian smearing of 0.2 eV. Each energy had a search for lower electronic states. rev-vdW-DF2's also tested for a magnet, and the other methods have spin only where it found one. Wavenumbers are with the slab held still, so by the reduced mass the stretch of a bond to one of its atoms is too low, by up to about half where that atom is much the lighter. Reactants and products are each at their lowest found, and apart, from runs that aren't among those timed here. Atoms count as bonded within 1.22 times the sum of their covalent radii plus 0.1 Å, and hollows of different stacking aren't told apart.", "search": "The learned potential PET-MAD began 36 scans and 80 guesses with the bonds half made, and refined the lowest, which it also tried at 24 other places. Another learned potential climbed from 32 copies of the lowest tops. DFT tried 2 of the lowest paths, and a lower one may exist. Moves between sites and conformers are taken to be faster than the step. One calculator jumped between all these structures, which is the likely cause of any warning on its trajectory's energy.", "known_errors": ["Against 15 barriers of small molecules on Ru, Rh, Ir and NiAl, derived from measurements (three are those of functionals that match molecular beams, one of them RPBE), the mean absolute error was 0.41 eV (46% of the mean size) in rev-vdW-DF2, 0.50 (55%) in r²SCAN+rVV10, 0.35 (39%) in optB88-vdW and 0.16 (18%) in RPBE. On average rev-vdW-DF2 put the 7 from the gas 0.56 eV (77%) too low, the 5 splittings on the surface 0.29 eV (31%) too low and the 3 recombinations 0.28 eV (22%) too high. In rev-vdW-DF2, 29 differences between them of over 0.2 eV (0.87 on average) were 58% off, and 86% had the right sign. So rev-vdW-DF2 missed our pass mark (0.2 eV and 25%, with differences under 50% off and 85% right in sign). RPBE met it. Trends between faces are barely tested. No measured case had a halogen, a precursor or a large ligand, or was on Mo or a silicide.", "In all 26 whole reactions that were checked against tabulated enthalpies (of metal halides, carbonyls and RuO₄), all four methods put the way from the gaseous precursor to the film too far uphill, by a mean 1.6 to 1.9 eV a molecule (47% to 57% of the mean size). Their spread doesn't show this error, and how it's shared among the steps is unknown.", "A random 162 steps were searched again on PET-MAD alone, about three times as hard and from another seed. In rev-vdW-DF2 its top was over 0.1 eV lower (about 14% of a typical barrier) in 24, and that much higher in 11. Only 10 of the lower ones were converged saddles that lead to the products, and those were at most 0.5 eV lower.", "As a test of the program alone, VASP made r²SCAN+rVV10 single points on the same structures for 1099 steps of smaller fragments without spin. Its barriers differed from our DFT code's by a mean 0.004 eV (0.6% of their mean size), and by at most 0.03."], "outcome": "The top is a saddle that was converged on DFT's forces, with a negative curvature along its mode. DFT relaxations from its two sides gave the structures before and after it. Those could stop at 0.05 eV/Å, so either may be a shelf and no true minimum. It's the highest point of a path of several stages, not all of which DFT followed.", "top_above_the_reactants_eV": {"rev-vdW-DF2": 0.39, "r²SCAN+rVV10": 0.42, "optB88-vdW": 0.43, "RPBE": 0.39, "range": "0.04 eV, 10% of their mean size (0.04 eV without RPBE)"}, "reaction_energy_eV": {"rev-vdW-DF2": -0.01, "r²SCAN+rVV10": -0.02, "optB88-vdW": -0.02, "RPBE": -0.21, "range": "0.20 eV, of values near zero (0.01 eV without RPBE)", "signs": "too near zero to tell"}, "rates": {"about": "By transition-state theory, at kT/h over the highest in free energy of the top and the two sides, with no tunnelling, diffusion or count of equivalent paths. Where two fragments meet, a constant is per site, and is to be multiplied by both coverages. The adsorbate's atoms vibrate harmonically on a rigid slab, with imaginary modes and those under 50 cm⁻¹ raised to that, which understates the entropy of what is loosely bound.", "°C": [200, 300, 400], "forward": {"rev-vdW-DF2_zero_point_change_to_the_top_eV": 0.0, "rev-vdW-DF2_prefactor_over_the_top_at_300_°C_per_s": "1.5e+12", "log10_rate_constant_per_s": {"rev-vdW-DF2": [8.0, 8.7, 9.2], "r²SCAN+rVV10": [7.6, 8.4, 9.0], "optB88-vdW": [7.5, 8.3, 8.9], "RPBE": [8.0, 8.7, 9.2], "range": [0.5, 0.4, 0.3], "range_without_RPBE": [0.5, 0.4, 0.3]}}, "backward": {"rev-vdW-DF2_zero_point_change_to_the_top_eV": -0.14, "rev-vdW-DF2_prefactor_over_the_top_at_300_°C_per_s": "2.0e+10", "log10_rate_constant_per_s": {"rev-vdW-DF2": [7.6, 8.0, 8.4], "r²SCAN+rVV10": [7.1, 7.7, 8.0], "optB88-vdW": [7.0, 7.6, 8.0], "RPBE": [5.5, 6.3, 6.9], "range": [2.1, 1.7, 1.5], "range_without_RPBE": [0.6, 0.4, 0.4]}}}, "in_rev-vdW-DF2": {"apart": {"Ti(CH3)*": "Ti to 4 Si and 2 Ti", "H*": "H to 1 Si and 1 Ti", "Ti*": "Ti to 4 Si and 2 Ti", "CH4*": "no bond to the slab"}, "along_the_path": {"before": {"eV_against_the_top_on_the_structures_mesh": -0.24, "parting_Ti1–C2_Å": 2.08, "forming_C2–H6_Å": 2.48, "bonded": "Ti to 4 Si and 1 Ti; H to 1 Si"}, "top": {"eV_against_the_top_on_the_structures_mesh": 0.0, "parting_Ti1–C2_Å": 2.12, "forming_C2–H6_Å": 1.64, "bonded": "Ti to 4 Si and 2 Ti; H to 1 Si"}, "after": {"eV_against_the_top_on_the_structures_mesh": -0.71, "parting_Ti1–C2_Å": 2.43, "forming_C2–H6_Å": 1.11, "bonded": "Ti to 4 Si and 2 Ti"}}, "at_the_top": {"bonds_to_the_slab_Å": {"Ti1–Si(s)": [2.48, 2.58, 2.72, 2.79], "Ti1–Ti(s)": [2.66, 3.37], "H6–Si(s)": [1.86]}, "own_bonds_Å": {"Ti1–C2": 2.12, "C2–H3": 1.11, "C2–H4": 1.09, "C2–H5": 1.11, "Ti1–H6": 1.78}, "bader_charge_e": 0.69, "bader_charges_e": {"Ti1": 1.19, "C2": -0.35, "H3": 0.01, "H4": 0.04, "H5": 0.01, "H6": -0.22}, "work_function_eV": {"clean": 4.68, "with_it": 4.3}, "d_band_centre_of_the_bonded_atoms_when_clean_eV": 1.08, "largest_move_of_a_slab_atom_Å": 0.29, "wavenumbers_cm-1": "856i 85 131 141 203 213 243 380 409 713 783 1113 1351 1393 1615 2833 2923 3066", "structure_Å": "Ti1 0.00 0.00 0.73; C2 0.51 0.47 2.74; H3 -0.57 0.58 2.97; H4 1.08 1.16 3.36; H5 0.84 -0.57 2.95; H6 1.16 1.18 1.41; Ti(s) -0.14 0.01 -1.92; Ti(s) 2.81 -0.69 -1.01; Si(s) -1.17 -2.19 -0.54; Si(s) 1.59 1.54 -0.37; Si(s) 1.17 -2.36 0.03; Si(s) -1.98 1.51 0.04"}}, "run_times": ["a search for a fragment's poses with the learned potential PET-MAD (77 atoms): 113 s on 16 vCPUs (AMD EPYC).", "a search for a step's saddles with the learned potential PET-MAD (78 atoms): 2,256 s on 16 vCPUs (AMD EPYC).", "rev-vdW-DF2 search for a saddle and its ends in our DFT code, with the learned potential PET-MAD choosing the steps (78 atoms): 588 s on 16 vCPUs (AMD EPYC).", "rev-vdW-DF2 relaxation of a slab in our DFT code (72 atoms): 25 s on 16 vCPUs (AMD EPYC).", "rev-vdW-DF2 single point on a slab in our DFT code, with a search for lower electronic states, 3 runs (72 to 78 atoms): 14 to 272 s each on 16 vCPUs (AMD EPYC).", "r²SCAN+rVV10 single point on a slab in our DFT code, with a search for lower electronic states, 2 runs (72 to 78 atoms): 85 to 101 s each on 16 vCPUs (AMD EPYC).", "optB88-vdW single point on a slab in our DFT code, with a search for lower electronic states, 2 runs (72 to 78 atoms): 27 to 29 s each on 16 vCPUs (AMD EPYC).", "RPBE single point on a slab in our DFT code, with a search for lower electronic states, 2 runs (72 to 78 atoms): 19 to 21 s each on 16 vCPUs (AMD EPYC).", "searches for saddles and their ends with a learned potential, and not DFT (78 atoms): 22 s on one shared H100.", "rev-vdW-DF2 force constants of an adsorbate by finite differences in our DFT code (78 atoms): 547 s on 16 vCPUs (AMD EPYC)."]}